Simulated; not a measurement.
{"formula": "PdSe2", "space_group": "C2/c", "property": "relaxed structure and formation energy", "method": {"name": "r²SCAN", "program": "dft", "known_error": "On compounds other than oxides and halides in our tests, it missed measured formation enthalpies by 0.06 eV per atom and volumes by 1.6% on average. Its competing phases and elements may have used one too. Put on one zero, their energies agreed within 0.13 meV per atom in nine of ten, but about one magnetic run in fifty ended in another state."}, "notes": ["A learned potential took the relaxation's first steps, and DFT finished it. No distortion of lower symmetry was looked for, except any that an order of spins or orbitals brings, so the crystal may be unstable against one.", "The hull is built from a list of measured and predicted phases of these elements, in the same method. Most of those were relaxed by a learned potential and then loosely by DFT, which in a few left the potential's cell as it was.", "In our tests the cohesive energies of 22 transition metals missed by 0.4 eV per atom on average, and a compound carries its elements' errors in proportion.", "The formation energy is relative to fcc Pd (ferromagnetic in r²SCAN, unlike the real metal; the moments lower that metal by about 10 meV per Pd atom) and trigonal Se."], "caution": "Some of these results are doubtful; see the notes after them.", "structure": {"cell": {"a": 10.951, "b": 4.183, "c": 6.712, "beta": 124.91}, "sites": [["Pd", "4c", 0.25, 0.25, 0], ["Se", "8f", 0.109, 0.1624, 0.556]], "relaxed_in": "r²SCAN", "before_relaxation": {"source": "a calculated one from the Open Quantum Materials Database", "space_group": "C2/c", "cell": {"a": 11.017, "b": 4.115, "c": 6.747, "beta": 124.92}, "sites": [["Pd", "4c", 0.25, 0.25, 0], ["Se", "8f", 0.1091, 0.1745, 0.5535]]}}, "values": {"formation_energy_eV_per_atom": -0.321, "energy_above_hull_meV_per_atom": 0, "cohesive_energy_eV_per_atom": 3.37, "band_gap_eV": 0.14, "gap_is_direct": false, "least_direct_gap_eV": 0.24, "density_g_per_cm3": 6.96, "volume_Å3_per_atom": 21.01, "magnetic_order": "none", "dimensions_of_bonding": 3, "is_polar": false, "nearest_neighbours_Å": {"Se–Se": 2.46, "Pd–Se": 2.48}, "neighbours": {"Pd": "6 Se (4 at 2.48 and 2 at 3.04 Å) [PdSe₄ square, angles 86 to 94°]", "Se": "1 Se at 2.46 Å and 3 Pd (2 at 2.48 and 1 at 3.04 Å)"}, "shortest_distances_of_other_pairs_Å": {"Pd–Pd": 3.95}, "lowest_mixture_of_other_formulas": [{"formula": "Pd3Se8", "space_group": "R-3", "share_of_atoms": 0.524, "formation_energy_eV_per_atom": -0.234, "structure_is_from": "Alexandria"}, {"formula": "Pd2Se3", "space_group": "Pmmn", "share_of_atoms": 0.476, "formation_energy_eV_per_atom": -0.341, "structure_is_from": "OQMD"}], "energy_above_that_mixture_meV_per_atom": -36}, "measured": ["Measured on PdSe2 (distorted pyrite-type orthorhombic, Pbca): band gap 0.4 eV.", "Measured on PdSe2 (Pbca): band gap 0.4 eV (powder, resistivity).", "Measured on PdSe2 (layered pentagonal, Pbca): band gap 0.5 eV (optical transmission and reflection).", "Measured on PdSe2 (distorted pyrite-type orthorhombic, Pbca): density 6.77 g/cm³.", "Measured on PdSe2 (Pbca): volume 21.20 Å³/atom (diffraction)."], "notes_on_the_results": {"notes": ["With a gap as narrow as this crystal's, r²SCAN can put the wrong valley lowest, as it does in Ge.", "Through its 6 Se, Pd shares edges with 6 Pd.", "Another structure of this formula, a measured one (COD 1539273) in space group Pbca, lies 5 meV per atom below the crystal, which counts as a tie, and its volume is about 10% larger.", "No moments survive from a start with parallel spins.", "The band gap is indirect, from a point near k = (0, 0, 0.17) to a point near k = (0.46, 0.47, −0.11). The least direct gap lies at the zone-boundary point k = (0.5, 0.5, 0). Here k is in the reciprocal axes of the conventional cell.", "In r²SCAN, a gap as narrow as this crystal's is often half the real one, or less."]}, "run_times": {"relaxation_and_ground_state": ["r²SCAN single point, 5 runs (6 atoms): from 5 s (288 k-points) to 12 s (96 k-points, spin-polarised, light settings) on 4 vCPUs, summing to 40 s.", "r²SCAN relaxation (6 atoms, 180 k-points, 6 steps): 16 s on 4 vCPUs (Intel Xeon 6975P-C).", "r²SCAN single point with band energies, 3 runs (6 atoms, 192 k-points): from 11 s (bands at 101 k-points) to 23 s (bands at 255 k-points) on 4 vCPUs (Intel Xeon 6975P-C), summing to 46 s.", "Together these used 6.8 vCPU-minutes."]}}